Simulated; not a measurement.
{"formula": "La6GeSb2", "space_group": "Amm2", "property": "relaxed structure and formation energy", "method": {"name": "r²SCAN+rVV10", "program": "dft", "known_error": "On compounds with a large volume per atom in our tests, it missed measured formation enthalpies by 0.06 eV per atom and volumes by 1.7% on average. Its competing phases and elements may have used any of our builds. Put on one zero, their energies agreed within 0.13 meV per atom in nine of ten, but about one magnetic run in fifty ended in another state."}, "notes": ["A learned potential took the relaxation's first steps, and DFT finished it. No distortion of lower symmetry was looked for, except any that an order of spins or orbitals brings, so the crystal may be unstable against one.", "The values with spin–orbit coupling rest on a further run, with no atom moved and the spins started along c. All the others leave it out.", "The hull is built from a list of measured and predicted phases of these elements, in the same method. Most of those were relaxed by a learned potential and then loosely by DFT, which in a few left the potential's cell as it was.", "The states at the Fermi level are averaged over about 0.1 eV.", "A label such as La1 counts that element's sites, in the structure's order.", "The formation energy is relative to double hcp La, diamond Ge and rhombohedral Sb.", "Our list of phases has no other structure of this formula, so none was compared.", "r²SCAN+rVV10 can give a metal moments that are too large, or that the real one lacks, and can choose the wrong order."], "values": {"formation_energy_eV_per_atom": -0.97, "energy_above_hull_meV_per_atom": 14, "cohesive_energy_eV_per_atom": 4.86, "band_gap_eV": 0.0, "states_at_fermi_level_per_eV_per_atom": 0.49, "unenhanced_sommerfeld_coefficient_mJ_per_K2_per_mol_of_atoms": 1.14, "density_g_per_cm3": 6.63, "volume_Å3_per_atom": 31.99, "magnetic_order": "ferrimagnetic", "kind_of_order_is_decided_in_this_method": true, "net_moment_μB_per_formula_unit": 2.01, "formation_energy_with_spin_orbit_eV_per_atom": -0.972, "band_gap_with_spin_orbit_eV": 0.0, "states_at_fermi_level_with_spin_orbit_per_eV_per_atom": 0.49, "dimensions_of_bonding": 3, "is_polar": true, "nearest_neighbours_Å": {"La–Ge": 3.08, "La–Sb": 3.3, "La–La": 3.39}, "neighbours": {"La1": "6 La (2 at 3.39 and 4 at 3.88 Å), 4 Sb at 3.48 Å and 1 Ge at 3.88 Å", "La2": "2 Ge at 3.08 Å, 2 Sb at 3.30 Å and 8 La (2 at 3.39, 4 at 3.82 and 2 at 3.83 Å)", "La3": "4 Sb (2 at 3.39 and 2 at 3.40 Å), 1 Ge at 3.47 Å and 6 La (2 at 3.79, 2 at 3.82 and 2 at 3.83 Å)", "La4": "2 Ge at 3.10 Å, 2 Sb at 3.32 and 3.34 Å and 8 La at 3.58 to 3.88 Å", "Ge": "9 La at 3.08 to 3.88 Å", "Sb": "9 La at 3.30 to 3.48 Å"}, "lowest_mixture_of_other_formulas": [{"formula": "La5GeSb2", "space_group": "Pnma", "share_of_atoms": 0.889, "formation_energy_eV_per_atom": -1.107, "structure_is_by_analogy": true}, {"formula": "La", "share_of_atoms": 0.111}], "energy_above_that_mixture_meV_per_atom": 14}, "structure": {"cell": {"a": 4.417, "b": 15.171, "c": 8.592}, "sites": [["La", "2a", 0, 0, 0], ["La", "2b", 0.5, 0, 0.2986], ["La", "4d", 0, 0.2025, 0.3613], ["La", "4e", 0.5, 0.118, 0.6933], ["Ge", "2a", 0, 0, 0.5488], ["Sb", "4e", 0.5, 0.1735, 0.0669]], "relaxed_in": "r²SCAN+rVV10", "before_relaxation": {"source": "a calculated one from the Alexandria database", "space_group": "Amm2", "cell": {"a": 4.498, "b": 14.877, "c": 8.582}, "sites": [["La", "2a", 0, 0, 0], ["La", "2b", 0.5, 0, 0.2709], ["La", "4d", 0, 0.202, 0.3503], ["La", "4e", 0.5, 0.1054, 0.6865], ["Ge", "2a", 0, 0, 0.5127], ["Sb", "4e", 0.5, 0.1812, 0.0574]]}}, "run_times": {"relaxation_and_ground_state": ["The learned potential PET-MAD, first guess at the structure, which DFT may not use (9 atoms): 11 s on 4 vCPUs (AMD EPYC).", "r²SCAN+rVV10 single point, 5 runs (9 atoms): from 18 s (112 k-points, light settings) to 53 s (112 k-points, spin-polarised, light settings) on 4 vCPUs (AMD EPYC), summing to 3.4 min.", "r²SCAN+rVV10 single point, 9 runs (spin-polarised): from 18 s (9 atoms, 128 k-points, light settings) to 54 s (18 atoms, 60 k-points, light settings) on 16 vCPUs (AMD EPYC), summing to 5.3 min.", "r²SCAN+rVV10 relaxation (9 atoms, 144 k-points, spin-polarised, 8 steps): 1.9 min on 16 vCPUs (AMD EPYC).", "r²SCAN+rVV10 single point with band energies (9 atoms, 360 k-points, bands at 160 k-points, spin-polarised): 81 s on 16 vCPUs (AMD EPYC).", "r²SCAN+rVV10 single point with density of states (9 atoms, 64 k-points, 512-point k-mesh for the density of states, spin-polarised): 26 s on 16 vCPUs (AMD EPYC).", "r²SCAN+rVV10+SOC single point with density of states (9 atoms, 64 k-points, 512-point k-mesh for the density of states): 99 s on 16 vCPUs (AMD EPYC).", "Together these used 3.1 vCPU-hours."]}}